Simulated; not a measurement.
{"formula": "Hf3FeRh2GaAl2", "space_group": "Imm2", "property": "orbital make-up of the electronic states", "method": {"name": "r²SCAN, with Löwdin's projections of the states", "program": "our DFT code", "known_error": "In our tests on 61 crystals, our DFT code and VASP agreed within 0.05 eV on a centre and 1 point on a share nine times in ten, but another choice of orbitals often changes a share by 10 to 60% of itself, and typically moves a centre by 0.1 eV, or by 0.3 for an early metal's d and 0.7 for a metal's p."}, "notes": ["Our DFT code projects the states on free atoms' orbitals, made orthogonal by Löwdin's method, and our own script averages over energy, so counts and shares are approximate.", "A shell's centre is the mean energy of the middle 80% of its filled states, over all its element's atoms, and its marks are the means around their 10% and 90% points. Its count includes its share of the bonds, so a formally empty shell has one too.", "Energies are from the Fermi level, and states are counted down to −12 eV, or −17 for Hf 5d, Ga 4s, Ga 4p and Al 3p. A shell may have gaps between its marks, so its centre is a mean and needn't be a level. Weight in a distant band can pull a mark far out, and the centre too.", "Densities of states are of both spins, and are converged to about 5%, except beside narrow peaks and in dips. Those at the Fermi level are averaged over about 0.1 eV, so beside a steep edge they take in its tail.", "The rest of the states lies in shells that aren't named, such as most elements' outer s, or in no orbital, as between the atoms. Most metals' empty p shells aren't projected on, so their neighbours' counts and shares take in part of that weight.", "These states are calculated without spin–orbit coupling, which would split Hf 5d.", "The remaining notes are on the crystal's structure and ground state.", "r²SCAN puts the magnetic metals Cr, Fe and Co too low in energy beside many of their compounds, so one that has been made can seem unstable, most of all where that element is among its competing phases.", "r²SCAN can give a metal moments that are too large, or that the real one lacks, and can choose the wrong order."], "caution": "The crystal's structure or ground state is in some doubt; see the notes after the results.", "structure": {"cell": {"a": 6.396, "b": 12.612, "c": 7.32}, "sites": [["Hf", "4c", 0.2491, 0, 0], ["Hf", "8e", 0.2462, 0.1912, 0.4163], ["Fe", "4c", 0.2013, 0, 0.6099], ["Rh", "4d", 0, 0.1715, 0.1071], ["Rh", "4d", 0, 0.334, 0.6065], ["Ga", "2a", 0, 0, 0.3245], ["Ga", "2b", 0, 0.5, 0.8537], ["Al", "4d", 0, 0.1425, 0.7529], ["Al", "4d", 0, 0.3741, 0.2386]], "relaxed_in": "r²SCAN", "starting_structure": "a calculated one from the Open Quantum Materials Database"}, "values": {"filled_shells": {"Hf 5d": {"electrons_per_atom": 3.0, "centre_eV": -2.6, "lower_mark_eV": -5.5, "upper_mark_eV": -0.5}, "Fe 3d": {"electrons_per_atom": 6.8, "centre_eV": -2.21, "lower_mark_eV": -3.9, "upper_mark_eV": -0.7}, "Rh 4d": {"electrons_per_atom": 8.3, "centre_eV": -3.11, "lower_mark_eV": -4.5, "upper_mark_eV": -1.6}, "Ga 4s": {"electrons_per_atom": 1.1, "centre_eV": -6.96, "lower_mark_eV": -9.1, "upper_mark_eV": -2.6}, "Ga 4p": {"electrons_per_atom": 2.4, "centre_eV": -3.02, "lower_mark_eV": -6.4, "upper_mark_eV": -0.6}, "Al 3p": {"electrons_per_atom": 2.3, "centre_eV": -3.01, "lower_mark_eV": -6.2, "upper_mark_eV": -0.5}}, "states_at_the_fermi_level_per_eV_per_atom": 0.39, "mean_states_per_eV_per_atom_in_ranges_from_the_fermi_level": {"−1.5 to 0 eV": 0.69, "−0.3 to 0 eV": 0.56, "0 to 0.3 eV": 0.32, "0 to 1.5 eV": 0.5}, "shares_at_the_fermi_level_percent": {"Hf 5d": 35, "Fe 3d": 21, "Rh 4d": 18, "Al 3p": 12, "Ga 4p": 6, "Ga 4s": 1, "the rest": 8}, "states_at_the_fermi_level_per_eV_per_atom_of_its_element": {"Hf 5d": 0.41, "Fe 3d": 0.74, "Rh 4d": 0.31, "Ga 4s": 0.024, "Ga 4p": 0.2, "Al 3p": 0.22}}, "ground_state": {"method": "r²SCAN", "program": "our DFT code", "energy_above_hull_meV_per_atom": 63, "magnetic_order": "ferromagnetic", "kind_of_order_is_decided_in_this_method": false}, "notes_on_the_results": {"notes": ["Within 1.5 eV of the Fermi level the density of states, per eV and atom and averaged over about 0.1 eV, is highest (0.78) at −1.30 eV. Within 1.5 eV of the Fermi level it is lowest (0.31) at +0.20 eV.", "The remaining notes are on the crystal's structure and ground state.", "The crystal's relaxation began in space group Amm2 with 9 atoms in the primitive cell, and didn't keep that symmetry.", "The magnetic order is undecided, since an order that lay near or below parallel spins in rougher runs has no final run on this structure."]}, "run_times": {"this_property": ["Our DFT code, r²SCAN single point with density of states (36 atoms, 100 k-points, 567-point k-mesh for the density of states, spin-polarised): 28 min on 16 vCPUs (AMD EPYC)."]}}